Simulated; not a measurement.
{"series": "AlN with 8 Zn on cation sites and 8 Ti on cation sites, in a cell of 48 formula units, as a film", "what_changes": "the strain", "about": "These values are gathered from the members' own records, and the series may have further members that aren't given here. A pair of members is compared in the methods that have both. The methods disagree on it if two put it in opposite orders, each by more than any stated margin, and it's otherwise too close to tell if one is within that margin. Signs are counted likewise. A percentage is null where the mean size is within the margin. Agreement between methods doesn't show that they're right.", "quantities": [{"quantity": "the wurtzite phase's gap, in eV", "methods_and_checks": ["DFT, from structures that the learned potential PET-MAD proposed. Each semilocal functional has its own relaxations, and any other method is a single point on those of r²SCAN+rVV10. A film is a bulk cell, strained from its own composition's stress-free wurtzite phase. The gap counts a defect's level. The nearest checks against measurements follow. The HSE06 gap, against AlScN, AlBN, AlYN and ZnMgO films: 12% off on 13 values (mark 10%); the changes are 39% off; 7 of 8 go the right way. This missed our marks."], "members": [{"member": "-3%", "r²SCAN+rVV10": 1.38, "r²SCAN": 1.39, "PBEsol": 1.15, "LDA": 1.12, "HSE06": 2.27}, {"member": "-2%", "r²SCAN+rVV10": 1.44, "r²SCAN": 1.46, "PBEsol": 1.22, "LDA": 1.19, "HSE06": 2.35}, {"member": "-1%", "r²SCAN+rVV10": 1.51, "r²SCAN": 1.52, "PBEsol": 1.29, "LDA": 1.26, "HSE06": 2.42}, {"member": "0%", "r²SCAN+rVV10": 1.57, "r²SCAN": 1.58, "PBEsol": 1.35, "LDA": 1.32, "HSE06": 2.49}, {"member": "1%", "r²SCAN+rVV10": 1.62, "r²SCAN": 1.63, "PBEsol": 1.4, "LDA": 1.36, "HSE06": 2.55}, {"member": "2%", "r²SCAN+rVV10": 1.61, "r²SCAN": 1.62, "PBEsol": 1.39, "LDA": 1.34, "HSE06": 2.55}, {"member": "3%", "r²SCAN+rVV10": 1.55, "r²SCAN": 1.57, "PBEsol": 1.32, "LDA": 1.26, "HSE06": 2.51}], "agreement": {"margin": 0.03, "all methods": {"on_each_member's_sign": {"agree": 7, "disagree": 0}, "on_each_pair's_order": {"agree": 17, "disagree": 0, "too_close_to_tell": 4}}, "r²SCAN against r²SCAN+rVV10": {"on_each_member's_sign": {"agree": 7, "disagree": 0}, "on_each_pair's_order": {"agree": 19, "disagree": 0, "too_close_to_tell": 2}, "mean_difference": 0.0129, "mean_absolute_difference_as_percent_of_the_mean_size": 0.8, "mean_absolute_difference_in_changes_between_members_as_percent_of_their_mean_size": 4.5}, "PBEsol against r²SCAN+rVV10": {"on_each_member's_sign": {"agree": 7, "disagree": 0}, "on_each_pair's_order": {"agree": 18, "disagree": 0, "too_close_to_tell": 3}, "mean_difference": -0.223, "mean_absolute_difference_as_percent_of_the_mean_size": 14.6, "mean_absolute_difference_in_changes_between_members_as_percent_of_their_mean_size": 4.5}, "LDA against r²SCAN+rVV10": {"on_each_member's_sign": {"agree": 7, "disagree": 0}, "on_each_pair's_order": {"agree": 17, "disagree": 0, "too_close_to_tell": 4}, "mean_difference": -0.261, "mean_absolute_difference_as_percent_of_the_mean_size": 17.1, "mean_absolute_difference_in_changes_between_members_as_percent_of_their_mean_size": 15.2}, "HSE06 against r²SCAN+rVV10": {"on_each_member's_sign": {"agree": 7, "disagree": 0}, "on_each_pair's_order": {"agree": 19, "disagree": 0, "too_close_to_tell": 2}, "mean_difference": 0.923, "mean_absolute_difference_as_percent_of_the_mean_size": 60.5, "mean_absolute_difference_in_changes_between_members_as_percent_of_their_mean_size": 25.9}}}, {"quantity": "the barrier to uniform reversal by the layered hexagonal structure, in meV per formula unit", "methods_and_checks": ["DFT, from structures that the learned potential PET-MAD proposed. Each semilocal functional has its own relaxations, and any other method is a single point on those of r²SCAN+rVV10. A film is a bulk cell, strained from its own composition's stress-free wurtzite phase. A barrier is its top over the starting state, so it leaves out the larger climb from any lower structure on the way. Barriers have no measured values. The nearest checks against measurements follow, for r²SCAN+rVV10. The steepest slope of a uniform reversal's energy against its polarisation, in stress-free cells, against alloy films' coercive fields: 4.0 times as large on 9 values (mark 50%). This missed our marks. In clamped AlScN it's 6 times. Films switch by nuclei and moving walls. That slope's relative changes, against those of coercive fields: the changes are 39% off; 12 of 14 go the right way. This met our marks."], "members": [{"member": "-3%", "r²SCAN+rVV10": 565.2, "r²SCAN": 564.0, "PBEsol": 527.4, "LDA": 542.8, "HSE06": 564.6}, {"member": "-2%", "r²SCAN+rVV10": 480.9, "r²SCAN": 483.3, "PBEsol": 443.2, "LDA": 454.1, "HSE06": 481.7}, {"member": "-1%", "r²SCAN+rVV10": 401.4, "r²SCAN": 406.2, "PBEsol": 365.0, "LDA": 371.7, "HSE06": 403.7}, {"member": "0%", "r²SCAN+rVV10": 328.2, "r²SCAN": 334.9, "PBEsol": 293.6, "LDA": 296.7, "HSE06": 331.9}, {"member": "1%", "r²SCAN+rVV10": 261.0, "r²SCAN": 269.1, "PBEsol": 228.5, "LDA": 228.5, "HSE06": 265.8}, {"member": "2%", "r²SCAN+rVV10": 199.2, "r²SCAN": 208.4, "PBEsol": 169.2, "LDA": 166.5, "HSE06": 204.9}, {"member": "3%", "r²SCAN+rVV10": 142.1, "r²SCAN": 152.0, "PBEsol": 115.0, "LDA": 110.1, "HSE06": 148.5}], "agreement": {"margin": 2.0, "all methods": {"on_each_member's_sign": {"agree": 7, "disagree": 0}, "on_each_pair's_order": {"agree": 21, "disagree": 0}}, "r²SCAN against r²SCAN+rVV10": {"on_each_member's_sign": {"agree": 7, "disagree": 0}, "on_each_pair's_order": {"agree": 21, "disagree": 0}, "mean_difference": 5.7, "mean_absolute_difference_as_percent_of_the_mean_size": 1.8, "mean_absolute_difference_in_changes_between_members_as_percent_of_their_mean_size": 2.5}, "PBEsol against r²SCAN+rVV10": {"on_each_member's_sign": {"agree": 7, "disagree": 0}, "on_each_pair's_order": {"agree": 21, "disagree": 0}, "mean_difference": -33.7, "mean_absolute_difference_as_percent_of_the_mean_size": 9.9, "mean_absolute_difference_in_changes_between_members_as_percent_of_their_mean_size": 2.6}, "LDA against r²SCAN+rVV10": {"on_each_member's_sign": {"agree": 7, "disagree": 0}, "on_each_pair's_order": {"agree": 21, "disagree": 0}, "mean_difference": -29.7, "mean_absolute_difference_as_percent_of_the_mean_size": 8.7, "mean_absolute_difference_in_changes_between_members_as_percent_of_their_mean_size": 2.3}, "HSE06 against r²SCAN+rVV10": {"on_each_member's_sign": {"agree": 7, "disagree": 0}, "on_each_pair's_order": {"agree": 21, "disagree": 0}, "mean_difference": 3.3, "mean_absolute_difference_as_percent_of_the_mean_size": 1.0, "mean_absolute_difference_in_changes_between_members_as_percent_of_their_mean_size": 1.7}}}, {"quantity": "the barrier on the lowest free path found, in meV per formula unit", "methods_and_checks": ["DFT, from structures that the learned potential PET-MAD proposed. Each semilocal functional has its own relaxations, and any other method is a single point on those of r²SCAN+rVV10. A film is a bulk cell, strained from its own composition's stress-free wurtzite phase. A barrier is its top over the starting state, so it leaves out the larger climb from any lower structure on the way. On a free path the rows of atoms needn't reverse in step, so its barrier depends on the cell's size. The main method is r²SCAN+rVV10. The other methods have only the saddle that is highest in the main one. Barriers have no measured values. The nearest checks against measurements follow, for r²SCAN+rVV10. The steepest slope of a uniform reversal's energy against its polarisation, in stress-free cells, against alloy films' coercive fields: 4.0 times as large on 9 values (mark 50%). This missed our marks. In clamped AlScN it's 6 times. Films switch by nuclei and moving walls. That slope's relative changes, against those of coercive fields: the changes are 39% off; 12 of 14 go the right way. This met our marks."], "members": [{"member": "-3%", "note": "Its own record lists a doubt. In LDA no saddle was found near the free path's top, so it has no value there.", "r²SCAN+rVV10": 89.6, "r²SCAN": 85.1, "PBEsol": 86.2, "HSE06": 84.1}, {"member": "-2%", "r²SCAN+rVV10": 92.2, "r²SCAN": 87.5, "PBEsol": 90.0, "LDA": 95.0, "HSE06": 87.3}, {"member": "-1%", "r²SCAN+rVV10": 89.1, "r²SCAN": 85.6, "PBEsol": 83.2, "LDA": 86.7, "HSE06": 84.9}, {"member": "0%", "r²SCAN+rVV10": 91.1, "r²SCAN": 87.7, "PBEsol": 87.0, "LDA": 90.5, "HSE06": 88.1}, {"member": "1%", "r²SCAN+rVV10": 77.1, "r²SCAN": 74.7, "PBEsol": 71.2, "LDA": 73.7, "HSE06": 74.4}, {"member": "2%", "r²SCAN+rVV10": 72.1, "r²SCAN": 69.7, "PBEsol": 67.9, "LDA": 70.3, "HSE06": 69.6}, {"member": "3%", "r²SCAN+rVV10": 66.6, "r²SCAN": 65.0, "PBEsol": 62.0, "LDA": 63.6, "HSE06": 65.0}], "agreement": {"margin": 2.0, "all methods": {"on_each_member's_sign": {"agree": 7, "disagree": 0}, "on_each_pair's_order": {"agree": 16, "disagree": 0, "too_close_to_tell": 5}}, "r²SCAN against r²SCAN+rVV10": {"on_each_member's_sign": {"agree": 7, "disagree": 0}, "on_each_pair's_order": {"agree": 16, "disagree": 0, "too_close_to_tell": 5}, "mean_difference": -3.21, "mean_absolute_difference_as_percent_of_the_mean_size": 3.9, "mean_absolute_difference_in_changes_between_members_as_percent_of_their_mean_size": 11.5}, "PBEsol against r²SCAN+rVV10": {"on_each_member's_sign": {"agree": 7, "disagree": 0}, "on_each_pair's_order": {"agree": 17, "disagree": 0, "too_close_to_tell": 4}, "mean_difference": -4.33, "mean_absolute_difference_as_percent_of_the_mean_size": 5.2, "mean_absolute_difference_in_changes_between_members_as_percent_of_their_mean_size": 13.0}, "HSE06 against r²SCAN+rVV10": {"on_each_member's_sign": {"agree": 7, "disagree": 0}, "on_each_pair's_order": {"agree": 17, "disagree": 0, "too_close_to_tell": 4}, "mean_difference": -3.49, "mean_absolute_difference_as_percent_of_the_mean_size": 4.2, "mean_absolute_difference_in_changes_between_members_as_percent_of_their_mean_size": 14.1}, "LDA against r²SCAN+rVV10": {"on_each_member's_sign": {"agree": 6, "disagree": 0}, "on_each_pair's_order": {"agree": 13, "disagree": 0, "too_close_to_tell": 2}, "mean_difference": -1.4, "mean_absolute_difference_as_percent_of_the_mean_size": 2.9, "mean_absolute_difference_in_changes_between_members_as_percent_of_their_mean_size": 19.7}}}, {"quantity": "the polarisation that reverses by the layered hexagonal structure, in μC/cm²", "methods_and_checks": ["DFT, from structures that the learned potential PET-MAD proposed. Each semilocal functional has its own relaxations, and any other method is a single point on those of r²SCAN+rVV10. A film is a bulk cell, strained from its own composition's stress-free wurtzite phase. The nearest checks against measurements follow, for r²SCAN+rVV10. The polarisation, against the remanent one of AlScN, AlBN, AlYN, AlGdN, GaScN and ZnMgO films: 7% off on 15 values (mark 10%); the changes are 37% off; 6 of 6 go the right way. This met our marks."], "members": [{"member": "-3%", "r²SCAN+rVV10": 143.8, "r²SCAN": 143.3, "PBEsol": 143.5, "LDA": 146.0}, {"member": "-2%", "r²SCAN+rVV10": 138.8, "r²SCAN": 138.4, "PBEsol": 138.3, "LDA": 140.6}, {"member": "-1%", "r²SCAN+rVV10": 133.8, "r²SCAN": 133.5, "PBEsol": 133.1, "LDA": 135.3}, {"member": "0%", "r²SCAN+rVV10": 128.8, "r²SCAN": 128.6, "PBEsol": 128.0, "LDA": 129.8}, {"member": "1%", "r²SCAN+rVV10": 123.7, "r²SCAN": 123.8, "PBEsol": 122.7, "LDA": 124.2}, {"member": "2%", "r²SCAN+rVV10": 118.5, "r²SCAN": 118.8, "PBEsol": 117.2}, {"member": "3%", "r²SCAN+rVV10": 113.0, "r²SCAN": 113.6, "PBEsol": 111.1}], "agreement": {"margin": 0.3, "all methods": {"on_each_member's_sign": {"agree": 7, "disagree": 0}, "on_each_pair's_order": {"agree": 21, "disagree": 0}}, "r²SCAN against r²SCAN+rVV10": {"on_each_member's_sign": {"agree": 7, "disagree": 0}, "on_each_pair's_order": {"agree": 21, "disagree": 0}, "mean_difference": -0.0571, "mean_absolute_difference_as_percent_of_the_mean_size": 0.3, "mean_absolute_difference_in_changes_between_members_as_percent_of_their_mean_size": 3.6}, "PBEsol against r²SCAN+rVV10": {"on_each_member's_sign": {"agree": 7, "disagree": 0}, "on_each_pair's_order": {"agree": 21, "disagree": 0}, "mean_difference": -0.929, "mean_absolute_difference_as_percent_of_the_mean_size": 0.7, "mean_absolute_difference_in_changes_between_members_as_percent_of_their_mean_size": 4.7}, "LDA against r²SCAN+rVV10": {"on_each_member's_sign": {"agree": 5, "disagree": 0}, "on_each_pair's_order": {"agree": 10, "disagree": 0}, "mean_difference": 1.4, "mean_absolute_difference_as_percent_of_the_mean_size": 1.0, "mean_absolute_difference_in_changes_between_members_as_percent_of_their_mean_size": 8.4}}}]}